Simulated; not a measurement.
{"formula": "YTaS4", "space_group": "C2/c", "property": "band gap", "method": {"name": "HSE06, without phonons or spin–orbit coupling, but for the values that name the coupling", "program": "dft", "known_error": "In our tests on 150 semiconductors to which it gave 1 to 4 eV, HSE06 missed the measured gap by 0.3 eV on average, and was up to about 1 eV too narrow in ionic ones."}, "notes": ["HSE06's band edges were sought on its k-mesh, at points where the ground state's bands lie at or near their edges, and where its own levels pointed to a narrower gap. So a place that symmetry doesn't fix is usually taken from those bands, and is only rough.", "The change that spin–orbit coupling makes to the gap is from HSE06 made self-consistent with it.", "Coordinates of k are in the reciprocal axes of the conventional cell."], "caution": "The crystal's structure or ground state is in some doubt; see the notes after the results.", "values": {"band_gap_eV": 2.34, "gap_type": "indirect, but nearly direct", "valence_top_at": "near k = (0.11, 1, −0.43)", "conduction_bottom_at": "Γ", "least_direct_gap_eV": 2.35, "least_direct_gap_at": "Γ", "band_gap_with_spin_orbit_eV": 2.34, "least_direct_gap_with_spin_orbit_eV": 2.35}, "structure": {"cell": {"a": 7.605, "b": 14.973, "c": 6.235, "beta": 126.19}, "sites": [["Y", "4e", 0, 0.0881, 0.25], ["Ta", "4e", 0, 0.588, 0.25], ["S", "8f", 0.2315, 0.4546, 0.226], ["S", "8f", 0.211, 0.3093, 0.7364]], "relaxed_in": "r²SCAN+rVV10", "starting_structure": "a calculated one from the Alexandria database"}, "ground_state": {"method": "r²SCAN+rVV10", "program": "dft", "energy_above_hull_meV_per_atom": 92, "band_gap_eV": 1.79, "band_gap_with_spin_orbit_eV": 1.78, "magnetic_order": "none"}, "notes_on_the_results": {"notes": ["The remaining notes are on the crystal's structure and ground state.", "The crystal's relaxation moved far from the starting structure."]}, "run_times": {"this_property": ["HSE06 single point with band energies, 2 runs (12 atoms): 14 s (20 k-points, bands at 1 k-point) and 27 s (45 k-points, bands at 9 k-points) on 16 vCPUs (AMD EPYC).", "HSE06+SOC single point with band energies (12 atoms, 20 k-points, bands at 1 k-point): 97 s on 16 vCPUs (AMD EPYC).", "Together these used 37 vCPU-minutes."]}}